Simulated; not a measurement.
{"formula": "Cu2NiO4", "space_group": "C2/m", "property": "refractive index and optical absorption", "method": {"name": "r²SCAN+U by independent particles, moved to HSE06's gap, without excitons, local fields, phonons or spin–orbit coupling", "program": "dft", "known_error": "We have no test on magnets, and in our tests on 54 other crystals with direct gaps over 1.2 eV, it missed the refractive index measured below the gap by 3% on average."}, "notes": ["HSE06 can hold up moments and open a false gap in a compound that is really a metal, as many with one d electron or a mixed valence are.", "The onsets share the error of HSE06's gap. In our tests on 44 magnetic insulators of 3d metals, HSE06 missed the measured gap, mostly an edge of absorption, by 0.7 eV on average, and was usually too wide.", "The remaining notes are on the crystal's structure and ground state.", "r²SCAN binds monovalent Cu in oxides too weakly against divalent Cu and the metal, by about 0.1 eV for each Cu atom in our test against measurement. So it makes Cu₂O unstable against CuO and Cu, though the real one is stable.", "In our tests on oxides of divalent Mn or Ni, the gap in r²SCAN with a U was mostly too narrow, by up to 1.8 eV.", "r²SCAN+U can choose the wrong magnetic order, or give one to a crystal that really has none.", "With a U, an order of the d orbitals can distort a crystal far more than it really does."], "caution": "Some of these results are doubtful; see the notes after them.", "values": {"refractive_index_at_long_wavelengths": 2.69, "electronic_permittivity": 7.25, "refractive_index_at_589_nm": 3.55, "refractive_index_at_589_nm_by_polarisation": {"nearly perpendicular to the bc plane": 2.77, "along b": 3.78, "at 9° from c": 4.01}, "birefringence_at_long_wavelengths": 0.847, "birefringence_at_589_nm": 1.233, "abbe_number": null, "onset_of_direct_absorption_at_1_per_μm_eV": 1.96, "onset_above_band_gap_eV": 0.37, "onset_of_direct_absorption_at_10_per_μm_eV": 2.09, "direct_absorption_at_589_nm_per_μm": 11, "efficiency_of_an_ideal_solar_cell_0.5_μm_thick_by_direct_absorption_percent": 18.6}, "structure": {"cell": {"a": 11.496, "b": 5.357, "c": 5.414, "beta": 114.32}, "sites": [["Cu", "2a", 0, 0, 0], ["Cu", "2c", 0, 0, 0.5], ["Cu", "4e", 0.25, 0.25, 0], ["Ni", "4i", 0.3763, 0, 0.608], ["O", "4i", 0.2475, 0, 0.2261], ["O", "4i", 0.2575, 0, 0.7773], ["O", "8j", 0.0006, 0.2315, 0.7498]], "relaxed_in": "r²SCAN+U (U = 2.4 eV on Ni)", "starting_structure": "a calculated one from the Alexandria database"}, "ground_state": {"method": "r²SCAN+U", "program": "dft", "energy_above_hull_meV_per_atom": 98, "magnetic_order": "antiferromagnetic"}, "notes_on_the_results": {"notes": ["Every transition is moved up by 1.19 eV, which makes the least direct gap 1.90 eV, as in HSE06. The band gap in HSE06 is 1.59 eV, and without phonons nothing is absorbed between the two.", "The transition across r²SCAN+U's least direct gap is weak: its Kane energy 2|p|²/m is 0.01 eV, as a mean over polarisations. No transition at that point up to 3.0 eV higher has a mean Kane energy of 1 eV.", "The polarisations' onsets lie close together: their spread, from where one reaches 1 per μm to where all do, is 0.05 eV.", "Up to 9 eV, the mean ε₂, smoothed, has a peak of 8.6 at 3.3 eV.", "Light of 589 nm lies above the direct gap, so the index there is the real part of a complex one, which we haven't tested and which can change fast with the wavelength. The mean index rises by 0.0238 from 656 to 486 nm, for an Abbe number of 106.4, which doesn't count, since the crystal absorbs at or near those wavelengths.", "Sunlight (AM1.5G) offers 25.9 mA/cm² above the band gap of 1.59 eV, of which a film 500 nm thick on a mirror, with no reflection at its front, absorbs 15.9 by direct transitions. With only the radiative loss of a perfect absorber with that gap, a film's efficiency would be 18.6%. With so indirect a gap a real film also absorbs with a phonon's help, as silicon does, and could be far more efficient. That is as uncertain as the absorption near the edge.", "The shift exceeds the gap that it corrects, so the strength of the absorption near the edge is uncertain. Where that absorption is strong, the index is uncertain too, even at long wavelengths. In a magnet one shift for all transitions is crude, and those within an ion's own shell, which colour many such crystals, are missing.", "The remaining notes are on the crystal's structure and ground state.", "The crystal's relaxation began in space group I4_1/amd with 14 atoms in the primitive cell, and didn't keep that symmetry.", "Another structure of this formula, one from the Materials Project in space group C2/c, lies 22 meV per atom below the crystal."]}, "run_times": {"this_property": ["HSE06 single point with band energies (28 atoms, 24 k-points, bands at 2 k-points, spin-polarised): 2.7 min on 16 vCPUs (AMD EPYC).", "r²SCAN+U single point with independent-particle optics, 2 runs (28 atoms, 128 k-points, spin-polarised): 91 s (1 k-point for the optics, 55 empty bands) and 43 min (92 empty bands) on 16 vCPUs (AMD EPYC).", "Together these used 13 vCPU-hours."]}}